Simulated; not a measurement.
{"formula": "CsFeCr2O8", "space_group": "P-3", "property": "band gap", "method": {"name": "HSE06, without phonons or spin–orbit coupling", "program": "dft", "known_error": "In our tests on 44 magnetic insulators of 3d metals, HSE06 missed the measured gap, mostly an edge of absorption, by 0.7 eV on average, and was usually too wide."}, "notes": ["Whether the gap is direct is judged in the zone of the magnetic cell, which is twice as large as the crystal's primitive cell and folds its bands.", "Excitations within a partly filled d shell can absorb light far below this gap.", "The remaining notes are on the crystal's structure and ground state.", "r²SCAN+U can choose the wrong magnetic order, or give one to a crystal that really has none."], "values": {"band_gap_eV": 3.26, "gap_type": "indirect", "least_direct_gap_eV": 3.3, "sizes_of_the_largest_moments_within_atomic_spheres_μB": {"Fe": 4.04}}, "structure": {"cell": {"a": 5.31, "c": 8.208}, "sites": [["Cs", "1a", 0, 0, 0], ["Fe", "1b", 0, 0, 0.5], ["Cr", "2d", "1/3", "2/3", 0.2945], ["O", "2d", "1/3", "2/3", 0.0994], ["O", "6g", 0.0898, 0.3375, 0.3572]], "relaxed_in": "r²SCAN+U (U = 2.5 eV on Fe and 1 eV on Cr)", "starting_structure": "a calculated one from the Alexandria database"}, "ground_state": {"method": "r²SCAN+U", "program": "dft", "energy_above_hull_meV_per_atom": 0, "band_gap_eV": 2.3, "magnetic_order": "antiferromagnetic"}, "run_times": {"this_property": ["HSE06 single point with band energies (24 atoms, 24 k-points, bands at 6 k-points, spin-polarised): 2.0 min on 16 vCPUs (Intel Xeon)."]}}